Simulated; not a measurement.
{"formula": "Ce3Pb4Sn3", "space_group": "Cmmm", "property": "electric field gradients and quadrupole couplings", "method": {"name": "r²SCAN", "program": "dft", "known_error": "In our tests on 74 crystals, none a known magnet or with a U, 83 quadrupole couplings lay typically 10% from the measured ones, but small ones can be far off, and in four salts with nearly degenerate d orbitals Fe's Mössbauer splittings were mostly 1.6 to 3 times too large."}, "notes": ["The gradients are for atoms at rest. Vzz is the tensor's principal value of largest size. A site's number counts its element's sites in the structure's order.", "Spin–orbit coupling is left out, which can move the gradients at and beside Ce, Pb and Sn. In our tests it moved some heavy elements' by next to nothing, and Bi's in Bi₂Se₃ by over half.", "We haven't compared a gradient at Pb1 and Pb2 with measurement, so the known error doesn't cover it.", "The gradients are those of the magnetic state, whose order, uneven filling of the orbitals or slight distortion can give a site a gradient or an asymmetry that the structure's symmetry forbids. Where it makes a site's atoms differ, the largest is given.", "The remaining notes are on the crystal's structure and ground state.", "r²SCAN leaves the 4f electron of trivalent Ce at the Fermi level, which can make an insulator a metal. A partly filled 4f shell has several states in r²SCAN, and a calculation can end in one that is up to 0.1 eV per atom above the lowest.", "r²SCAN can give a metal moments that are too large, or that the real one lacks, and can choose the wrong order."], "caution": "Some of these results are doubtful; see the notes after them.", "values": {"sites": {"Ce1": {"Vzz_1e21_V_per_m2": null}, "Ce2": {"Vzz_1e21_V_per_m2": null}, "Pb1": {"Vzz_1e21_V_per_m2": 44.7, "asymmetry": 0.45, "Vzz_axis": "along c"}, "Pb2": {"Vzz_1e21_V_per_m2": 38.5, "asymmetry": 0.13, "Vzz_axis": "along a"}, "Sn1": {"Vzz_1e21_V_per_m2": 19.4, "asymmetry": 0.15}, "Sn2": {"Vzz_1e21_V_per_m2": -19.7, "asymmetry": 0.69}}}, "structure": {"cell": {"a": 4.614, "b": 26.297, "c": 4.778}, "sites": [["Ce", "2a", 0, 0, 0], ["Ce", "4i", 0, 0.1875, 0], ["Pb", "4i", 0, 0.4053, 0], ["Pb", "4j", 0, 0.0964, 0.5], ["Sn", "2c", 0.5, 0, 0.5], ["Sn", "4j", 0, 0.2881, 0.5]], "relaxed_in": "r²SCAN", "starting_structure": "a calculated one from the Open Quantum Materials Database"}, "ground_state": {"method": "r²SCAN", "program": "dft", "energy_above_hull_meV_per_atom": 5, "magnetic_order": "ferrimagnetic", "kind_of_order_is_decided_in_this_method": false}, "notes_on_the_results": {"notes": ["In 10²¹ V/m², Vzz comes out as +3.13 (asymmetry 0.71) at Ce1 and +2.68 (asymmetry 0.85) at Ce2. That isn't given as a value, since the f shell may be partly filled, and this calculation can't be relied on for which of its orbitals are filled.", "By Löwdin's projections, Pb1's p orbital along the axis of Vzz holds 0.68 electrons, and the two across it 0.88 each on average; Pb2's p orbital along the axis of Vzz holds 0.70 electrons, and the two across it 0.88 each on average. These counts move charge from anions to cations, so they compare only between sites with like neighbours, and to about 0.03 electron. In our tests such counts followed large changes of a gradient, but not always those of about 10%.", "At Sn1 and Sn2, a coarser mesh of k-points may change the gradient by up to a quarter, or by 0.04 × 10²¹ V/m² where it is small.", "Where the asymmetry is near 1, Vzz's sign and axis say little.", "The remaining notes are on the crystal's structure and ground state.", "The magnetic order is undecided, since the lowest states are too close to rank with confidence."]}, "run_times": {"this_property": ["r²SCAN single point with electric field gradients, 2 runs (10 atoms, spin-polarised): 4.9 min (630 k-points) and 8.5 min (1,440 k-points) on 16 vCPUs (Intel Xeon).", "r²SCAN single point (10 atoms, 480 k-points, spin-polarised): 7.5 min on 16 vCPUs (Intel Xeon).", "Together these used 5.6 vCPU-hours."]}}